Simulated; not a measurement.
{"fragment": "HCHO", "formula": "CH2O", "covered_by": "Cl*, 8 in the cell, or 7.8 a nm²", "face": "Ir(111)", "about": "Part of a network of reactions for the thermal atomic layer deposition of Ir on itself. The slab was cut from the crystal at rev-vdW-DF2's lattice (a = 3.859 Å), and is 11.1 Å thick, with its lowest 67% of atoms held. In rev-vdW-DF2's tests of this slab with Cl, CO and an adatom, a finer k-mesh than the energies' moved an energy of adsorption by up to 0.02 eV (1.0%), a wider cell (where the site was the same) by 0.05 eV (2.3%), and more held layers by 0.06 eV (2.9%), where the percentages are of those energies' mean size.", "method": "Plane-wave PAW DFT in our DFT code. rev-vdW-DF2 made the structures and vibrations, from starts that learned potentials proposed, and r²SCAN+rVV10, optB88-vdW and RPBE are single points on those structures. optB88-vdW is close kin to rev-vdW-DF2, so their agreement shows little. RPBE has no dispersion, so it binds large fragments too weakly, to the slab and to each other. A star marks what is adsorbed. Energies are electronic, with no zero-point energy unless they say so. PET-MAD ran with D3 dispersion. The slab is Ir96, with its lowest 64 atoms held, in a cell of 1.03 nm² by 30 Å, with a dipole correction. Its k-mesh is 2×2 shifted for structures and 3×3 shifted for energies, which are extrapolated from a Gaussian smearing of 0.2 eV. Each energy had a search for lower electronic states. rev-vdW-DF2's also tested for a magnet, and the other methods have spin only where it found one. In a bond or a structure the slab's atoms are marked (s) and the layer's (l), and z is from the slab's highest atom under the layer alone. Atoms count as bonded within 1.22 times the sum of their covalent radii plus 0.1 Å, and hollows of different stacking aren't told apart. Wavenumbers are with the slab held still, so by the reduced mass the stretch of a bond to one of its atoms is too low, by up to about half where that atom is much the lighter. The layer is held still too, so the stretch of a heavy atom's bond to one of its light atoms can be several times too low. The layer's copies are spectators, and whatever the equation names is added to them. Every structure has that same count, which stay whole on the slab but are arranged anew, and its energy is taken against the layer alone, as its own search arranged it, which needn't be the lowest way. What is added can squeeze the spectators into the rest of a small cell, which can cost more than on a wide face at this coverage. Only a metal atom that is added, bare or in a complex, may bond to spectators, and not if one of its ligands is their like. Any other bond to one counts as another species, and so as another step. Whether such a layer would form, or last at a process's temperature, isn't tested here.", "the_layer_alone_in_rev-vdW-DF2": {"copies_by_their_bonds": {"Cl to 1 Ir": 4, "Cl to 3 Ir": 4}}, "known_errors": ["Against 9 binding energies of H, O and small molecules on Ru, Rh and Ir, derived from measurements, the mean absolute error was 0.33 eV (29% of the mean size) in rev-vdW-DF2, 0.49 (43%) in r²SCAN+rVV10, 0.33 (29%) in optB88-vdW and 0.29 (25%) in RPBE. In rev-vdW-DF2, all of them were too strong. RPBE's error is mostly that of NH₃ and two alkanes, which it binds too weakly or not at all. In rev-vdW-DF2, 7 differences between them of over 0.2 eV (0.61 on average) were 25% off, and 100% had the right sign. So rev-vdW-DF2 missed our pass mark (0.2 eV and 25%, with differences under 50% off and 85% right in sign). Trends between faces are barely tested. No measured case had a halogen, a precursor or a large ligand, or was on Mo or a compound.", "That check is of clean faces. Among spectators only two values were checked, water's binding among O on Ru and CO's barrier to burning among O on Rh (with 0.44 of a layer, against the measured 0.5), and the mean absolute error was 0.18 eV (20% of the mean size) in rev-vdW-DF2, 0.33 (37%) in r²SCAN+rVV10, 0.18 (21%) in optB88-vdW and 0.27 (30%) in RPBE. These are too few for a pass.", "A lower arrangement may exist. A fragment that is no step's reactant has seldom had such a start.", "Of 161 random states and tops on covered faces, a search twice as long from another seed found one lower by over 0.1 eV for 29 (18%), by 1.12 eV at most, and only a higher one for 25. It found one for 1 of the 2 that had none.", "In 14 random cases with no spin in the narrower cells, VASP's r²SCAN+rVV10 gave the saddles' heights over their two ends within 0.008 eV of this program's on average (1.0% of their mean size), and 0.04 eV at worst."], "search": "The learned potential PET-MAD relaxed 72 starts, and then 32 changes to the lowest. Some were set aside, as it broke up (2 starts); it bonded to a spectator (1 start). Another learned potential relaxed the lowest again. DFT relaxed 5 of the proposed structures.", "reaction": "HCHO(g) → HCHO*", "its_energy_eV": {"covered": {"rev-vdW-DF2": -0.36, "r²SCAN+rVV10": -0.55, "optB88-vdW": -0.4, "RPBE": 0.61, "range": "1.16 eV, 242% of their mean size (0.19 eV without RPBE)", "signs": "differ, but only by RPBE's"}, "clean": {"rev-vdW-DF2": -1.08, "r²SCAN+rVV10": -1.33, "optB88-vdW": -1.03, "RPBE": -0.27}}, "rise_from_the_clean_face_eV": {"rev-vdW-DF2": 0.72, "r²SCAN+rVV10": 0.79, "optB88-vdW": 0.64, "RPBE": 0.87, "range": "0.23 eV, 30% of their mean size (0.15 eV without RPBE)", "signs": "agree"}, "in_rev-vdW-DF2": {"bonded": "O to 1 Ir", "bonded_on_the_clean_face": "C to 1 Ir; O to 2 Ir", "bonds_to_the_slab_Å": {"O4–Ir(s)": [2.08]}, "own_bonds_Å": {"C1–H2": 1.1, "C1–H3": 1.09, "C1–O4": 1.25}, "bader_charge_e": 0.01, "bader_charges_e": {"C1": 0.87, "H2": 0.09, "H3": 0.11, "O4": -1.05}, "work_function_eV": {"the_layer_alone": 6.01, "with_it": 5.41}, "wavenumbers_cm-1": "121 159 259 323 354 634 1031 1179 1412 1538 2957 3083", "to_the_nearest_spectators_Å": ["C1–Cl(l) 2.47", "H3–Cl(l) 2.53", "O4–Cl(l) 2.95"], "structure_Å": "C1 0.00 0.00 2.92; H2 -0.34 0.23 3.95; H3 1.03 -0.32 2.77; O4 -0.89 -0.13 2.05; Ir(s) -0.60 -0.31 0.00; Cl(l) 0.83 2.26 2.38; Cl(l) 3.44 -0.11 2.01; Cl(l) -2.35 -2.68 2.31"}, "doubts": ["Some of these results are doubtful; see the notes after them."], "notes_on_the_results": {"doubts": ["In rev-vdW-DF2 1 of 5 starts of HCHO* didn't stay as they were. The lowest of those bonded to a spectator, or changed or pushed off one, 0.03 eV below the given state, which may be short-lived.", "In rev-vdW-DF2 1 of 3 starts of HCHO* on the clean face didn't stay as they were. The lowest of those became HCO* + H*, 0.55 eV below the given state, which may be short-lived."]}, "run_times": ["a search for a fragment's layers with the learned potential PET-MAD (112 atoms): 2,053 s on 16 vCPUs (AMD EPYC).", "anneals by molecular dynamics, and relaxations with a learned potential, and not DFT (104 atoms): 101 s on one shared H100.", "relaxations with a learned potential, and not DFT, 2 runs (104 to 108 atoms): 1 to 2 s each on one shared H100.", "rev-vdW-DF2 relaxation of a slab in our DFT code, 10 runs (104 to 108 atoms): 65 to 433 s each on 16 vCPUs (AMD EPYC, Intel Xeon).", "rev-vdW-DF2 single point on a slab in our DFT code, with a search for lower electronic states, 4 runs (104 to 108 atoms): 75 to 780 s each on 16 vCPUs (AMD EPYC).", "a search for a fragment's poses with the learned potential PET-MAD (100 atoms): 155 s on 16 vCPUs (AMD EPYC).", "a search for a fragment's poses among spectators with the learned potential PET-MAD (108 atoms): 569 s on 16 vCPUs (Intel Xeon).", "r²SCAN+rVV10 single point on a slab in our DFT code, with a search for lower electronic states, 2 runs (104 to 108 atoms): 359 to 368 s each on 16 vCPUs (AMD EPYC, Intel Xeon).", "optB88-vdW single point on a slab in our DFT code, with a search for lower electronic states, 2 runs (104 to 108 atoms): 75 to 101 s each on 16 vCPUs (AMD EPYC).", "RPBE single point on a slab in our DFT code, with a search for lower electronic states, 2 runs (104 to 108 atoms): 64 to 221 s each on 16 vCPUs (AMD EPYC, Intel Xeon).", "rev-vdW-DF2 force constants of an adsorbate by finite differences in our DFT code (108 atoms): 946 s on 16 vCPUs (AMD EPYC)."]}